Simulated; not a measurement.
{"formula": "MgP3O9", "space_group": "Cc", "property": "electronic permittivity and Born charges", "method": {"name": "HSE06 perturbation theory, with the ions held, on the structure from r²SCAN, in its magnetic order", "program": "dft", "known_error": "In our tests of HSE06 on 15 magnetic insulators, beside four in which it gave no value or didn't finish, the electronic permittivity was typically 6% from the measured one, and no crystal's mean error was much over 10%, except in two compounds of Eu, whose values were 20 and 51% too high."}, "notes": ["The indices and the reflectance, at normal incidence, hold well below the gap and above the vibrations, and the polarisability is by Clausius and Mossotti's relation. A single permittivity is a mean over directions, and the single index and the reflectance follow from the mean electronic permittivity. The principal indices are listed lowest first, and the birefringence is their spread.", "Tensors have x along a and y in the plane of a and b, and a Born tensor is that of the atom at its site's listed position, with a row for each direction of the field. An element's sites are numbered in the structure's order.", "The structure's stability wasn't tested in HSE06.", "The remaining notes are on the crystal's structure and ground state.", "r²SCAN can choose the wrong magnetic order, or give one to a crystal that really has none."], "caution": "Some of these results are doubtful; see the notes after them.", "structure": {"cell": {"a": 13.363, "b": 6.677, "c": 9.548, "beta": 129.13}, "sites": [["Mg", "4a", 0, 0.2237, 0], ["P", "4a", 0.138, 0.4147, 0.8259], ["P", "4a", 0.2653, 0.0817, 0.7783], ["P", "4a", 0.3607, 0.4034, 0.6723], ["O", "4a", 0.0462, 0.3297, 0.8459], ["O", "4a", 0.0825, 0.4941, 0.1444], ["O", "4a", 0.1456, 0.0146, 0.1213], ["O", "4a", 0.2257, 0.4183, 0.4703], ["O", "4a", 0.2426, 0.2501, 0.8723], ["O", "4a", 0.3408, 0.1855, 0.7232], ["O", "4a", 0.3558, 0.0696, 0.424], ["O", "4a", 0.3629, 0.4448, 0.2875], ["O", "4a", 0.4684, 0.3861, 0.6674]], "relaxed_in": "r²SCAN", "starting_structure": "a calculated one from the Alexandria database"}, "values": {"electronic_permittivity": 4.21, "refractive_index": 2.05, "principal_refractive_indices": [1.568, 1.602, 2.759], "birefringence": 1.19, "reflectance_below_the_gap": 0.119, "electronic_polarisability_Å3_per_formula_unit": 20.4, "electronic_permittivity_tensor": [[3.91, 0, 2.23], [0, 2.46, 0], [2.23, 0, 6.27]], "born_charges_e": [{"site": "Mg", "mean": 2.12, "tensor": [[1.94, -0.72, -0.52], [-0.13, 2.48, -0.15], [-0.7, -1.29, 1.93]]}, {"site": "P1", "mean": 5.67, "tensor": [[3.69, -2.43, 4.54], [-0.3, 3.31, -0.07], [0.4, -2.71, 10.0]]}, {"site": "P2", "mean": 3.29, "tensor": [[3.64, -4.61, -0.16], [0.38, 3.46, 0.75], [-0.29, -7.16, 2.76]]}, {"site": "P3", "mean": 4.11, "tensor": [[3.74, -0.58, 0.49], [-0.24, 3.42, -0.25], [0.51, -1.97, 5.18]]}, {"site": "O1", "mean": -1.6, "tensor": [[-1.44, 0.24, -0.44], [-0.32, -1.12, 0.14], [0.9, 1.05, -2.25]]}, {"site": "O2", "mean": -1.92, "tensor": [[-0.41, -0.73, -2.03], [0.07, -1.0, -0.3], [0.68, -1.44, -4.36]]}, {"site": "O3", "mean": -1.56, "tensor": [[-1.41, -0.61, -0.71], [0.41, -1.36, 0.66], [-0.68, -1.05, -1.92]]}, {"site": "O4", "mean": -2.59, "tensor": [[-1.46, 0.64, -1.68], [0.3, -1.31, 0.83], [-1.37, 1.75, -5.0]]}, {"site": "O5", "mean": -2.14, "tensor": [[-3.18, 3.21, 0.06], [1.07, -2.11, -0.23], [-1.76, 2.86, -1.12]]}, {"site": "O6", "mean": -1.59, "tensor": [[-1.23, 0.11, 0.16], [-0.91, -2.09, 0.31], [1.67, 2.47, -1.45]]}, {"site": "O7", "mean": -0.52, "tensor": [[-0.22, -1.35, 0.25], [-0.15, -1.03, -0.14], [0.91, -2.13, -0.3]]}, {"site": "O8", "mean": -1.74, "tensor": [[-1.48, -0.09, -0.22], [-0.23, -1.52, 0.49], [-0.17, 0.41, -2.22]]}, {"site": "O9", "mean": -1.52, "tensor": [[-2.19, 0.3, 0.24], [0.23, -1.11, -0.08], [-0.11, 0.14, -1.25]]}]}, "ground_state": {"method": "r²SCAN", "program": "dft", "energy_above_hull_meV_per_atom": 100, "magnetic_order": "ferromagnetic", "kind_of_order_is_decided_in_this_method": false}, "notes_on_the_results": {"notes": ["For one entry of the Born tensor of the site P1, r²SCAN gives 6.23 e and HSE06 gives 10.00 e. So large a difference is rare in our runs, and either calculation's Born charges may be far off, as may any figure that rests on them.", "Where the gap without exact exchange is narrow or closed, as it is here, HSE06's electronic permittivity can be far off.", "The remaining notes are on the crystal's structure and ground state.", "The magnetic order is undecided, since the lowest states are too close to rank with confidence.", "The gap depends on the order: in r²SCAN and on the same k-points, another state, with opposed spins and no net moment, has a gap that is 0.05 eV wider.", "Where a spin is spread over several atoms, as here, the gap in r²SCAN was typically about half of HSE06's in our tests."]}, "run_times": {"this_property": ["HSE06 single point (26 atoms, 36 k-points, spin-polarised): 1.8 min on 16 vCPUs (Intel Xeon).", "HSE06 DFPT permittivity and Born charges with their ground state (26 atoms, 36 k-points, further k-points of its own for the field's response, spin-polarised): 9.1 min on 32 vCPUs (AMD EPYC).", "Together these used 5.4 vCPU-hours."]}}